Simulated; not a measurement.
{"formula": "Mg3IrCu2", "space_group": "P-3m1", "property": "optical response and colour of a metal", "method": {"name": "r²SCAN", "program": "dft", "known_error": "In our tests on 21 metals, its reflectance near 633 nm missed the measured one by 4 percentage points in the median, but by 19 to 28 in copper, TiN and AuAl₂, and in an earlier test by 38 in VN."}, "notes": ["The spectrum is that of independent particles, without local fields or spin–orbit coupling. The free electrons' damping isn't calculated, but taken as 0.1 eV. The transitions between bands are smeared by 0.1 eV, and their lifetimes, which would smooth peaks and dips, are left out.", "A reflectance is a flat surface's at normal incidence, and the colour is that of its mirror reflection in daylight. They and ε are means over polarisations. The film is free-standing and has that mean ε, and the sunlight is AM1.5G. The sphere is far smaller than the wavelength, and a value for a range is a mean over photon energy.", "r²SCAN puts the filled d bands of Cu too high, so any transitions from them begin too low, in a true metal by some tenths of an eV.", "The lowest plasmon is taken as the first energy at which ε₁ rises through zero with an ε₂ under 2, or under 5 if that zero is sharp. The strongest peak of energy loss can lie far higher. Over 8 eV ε₁ often grazes zero, so the plasmon can be many eV wide, and another zero could have counted. Its energy hasn't been tested against measurement."], "structure": {"cell": {"a": 4.386, "c": 10.772}, "sites": [["Mg", "2c", 0, 0, 0.2476], ["Mg", "2d", "1/3", "2/3", 0.082], ["Mg", "2d", "1/3", "2/3", 0.5834], ["Ir", "2d", "1/3", "2/3", 0.8319], ["Cu", "1a", 0, 0, 0], ["Cu", "1b", 0, 0, 0.5], ["Cu", "2d", "1/3", "2/3", 0.3263]], "relaxed_in": "r²SCAN", "starting_structure": "a calculated one from the Alexandria database"}, "values": {"unscreened_plasma_energy_of_free_electrons_eV": 5.52, "least_unscreened_plasma_energy_over_polarisations_eV": 5.09, "polarisation_of_plasmon_and_onset": "across c", "lowest_plasmon_eV": 14.53, "interband_onset_eV": null, "reflectance_percent": {"450 nm": 64, "550 nm": 67, "633 nm": 71, "650 nm": 72}, "permittivity_at_633_nm": {"ε1": -13, "ε2": 14}, "interband_ε2": {"0.5 eV": 133, "0.75 eV": 73, "1 eV": 51, "1.25 eV": 30, "1.5 eV": 20, "2 eV": 13, "3 eV": 7.4, "5 eV": 3.7}, "plasmonic_quality_−ε1/ε2_at_633_nm": 0.95, "colour_CIELAB": {"L*": 86, "a*": 1, "b*": 2, "C*": 3}, "sunlight_absorbed_by_an_opaque_piece_percent": 25, "daylight_through_a_10_nm_film_percent": 28, "width_of_hyperbolic_range_eV": 0.0, "absorption_of_a_small_sphere_in_water_um2_per_um3": {"400 to 700 nm": 20, "700 to 1350 nm": 2.8}, "mean_interband_ε2_from_800_to_2500_nm": 55}, "ground_state": {"method": "r²SCAN", "program": "dft", "energy_above_hull_meV_per_atom": 58, "magnetic_order": "none"}, "notes_on_the_results": {"notes": ["The free electrons' plasma energy is 5.52 eV (5.7 across c and 5.1 along c). The plasmon is given for light polarised across c, where the crystal conducts best. With the transitions between bands, the lowest plasmon lies at 14.53 eV, where that polarisation's ε₁ rises through zero and ε₂, with the free electrons' part, is 0.83.", "For light polarised across c, the ε₂ of the transitions between bands is already over 1 at 0.3 eV, the lowest energy that is looked at, so no onset is given. A clear window, in which it stays under 1 just above the plasmon, is looked for only where the plasmon lies under 5 eV.", "At 633 nm, depending on the polarisation, it reflects 70% across c and 73% along c, a contrast of 4 points by the unrounded values.", "The absorption of a small sphere of it in water has no strong, clear peak between 0.5 and 5 eV, but rises to 140 μm² per μm³ by 5 eV. The sphere's plasmon needs ε₁ near −3.5 and a small ε₂."]}, "run_times": {"this_property": ["r²SCAN single point with independent-particle optics (12 atoms, 400 k-points, 152 bands, k·p interpolation between the k-points): 1.8 min on 4 vCPUs (AMD EPYC)."]}}